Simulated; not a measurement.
{"formula": "ZnCo2O4", "space_group": "Fd-3m", "property": "the optical frequencies, with the atoms that move in each", "method": {"name": "lattice dynamics at Γ, starting from the crystal as relaxed in r²SCAN+D4", "program": "our DFT code", "run_in": "r²SCAN+D4", "as_run": ["Our DFT code calculated the vibrations at Γ from displacements in r²SCAN+D4, for the relaxed crystal."], "in_general": "The harmonic frequencies at the zone centre of the primitive cell are calculated in the ground state's own method and magnetic order, for a metal or an insulator. They leave out the longitudinal shift, anharmonicity and the rest of the zone, so they can't show that a crystal is stable. Against 15 or more crystals' measurements, r²SCAN's and HSE06's highest frequency was typically 2 or 3% off, more if soft. Our DFT code gives the force constants, or VASP the forces on displaced atoms, from which our own scripts take them. The scripts impose the crystal's symmetry and the acoustic sum rule, and find the modes."}, "notes": ["Our DFT code calculated the vibrations at Γ from displacements in r²SCAN+D4, for the relaxed crystal."], "values": {"lowest_optical_vibration_at_Γ_in_cm⁻¹": 185, "highest_vibration_at_Γ_without_the_longitudinal_shift_in_cm⁻¹": 730}, "structure": {"origin_choice": 2, "cell": {"a": 8.043}, "sites": [["Zn", "8a", 0.125, 0.125, 0.125], ["Co", "16d", 0.5, 0.5, 0.5], ["O", "32e", 0.264, 0.264, 0.264]], "relaxed_in": "r²SCAN+D4", "starting_structure": "a calculated one from the Materials Project"}, "notes_on_the_results": {"notes": ["Optical vibrations at Γ in cm⁻¹, each with the element that has the largest share of its kinetic energy: 185 (×3, 94% Zn), 205 (×3, 64% Zn), 246 (×3, 76% Co), 377 (×2, 97% Co), 398 (×3, 83% Co), 471 (×3, 100% O), 488 (100% Co), 501 (×2, 100% O), 534 (×3, 76% O), 537 (×2, 97% O), 538 (×3, 97% O), 584 (×3, 70% O), 639 (×3, 98% O), 670 (×3, 85% O), 706 (100% O), 730 (100% O). In a polar crystal these are the transverse frequencies.", "Each element's frequency in cm⁻¹, if one of its atoms moved in every primitive cell, all in step, with the other atoms held, as a root mean square over sites and directions: Zn 221, Co 386 and O 556. The root mean square of all the frequencies at Γ, with the three acoustic ones as zero, is 476 cm⁻¹."]}, "run_times": {"this_calculation": ["Our DFT code, r²SCAN+D4 finite-difference Γ-point phonons with their ground state (14 atoms, 5×5×5 k-mesh): 16 s on 16 vCPUs (AMD EPYC)."]}}